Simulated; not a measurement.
{"formula": "Zr8C4O3", "space_group": "C2/m", "property": "Bader charges", "method": {"name": "r²SCAN, with Bader's analysis of the density", "program": "our DFT code", "known_error": "In our tests on over 100 crystals, our DFT code's and VASP's mean charges of an element differed by 0.01 e in the median, and by about 0.3 e at most, in perchlorates, where our DFT code's match a calculation with all the electrons."}, "notes": ["Sites are numbered by element in the order of the structure's list, and are given only where an element's atoms differ by 0.05 e or more.", "A Bader charge is not an oxidation state: in a salt it's usually smaller, and in an alloy it also counts how the atoms share the space.", "Our own script averages the atoms' charges, and gives any maximum of the density on a bond between two like atoms of a non-metal or metalloid to those atoms.", "Electrons between the atoms, as in an electride, count as an atom's unless the density has a maximum there."], "structure": {"cell": {"a": 9.28, "b": 9.328, "c": 6.559, "beta": 134.75}, "sites": [["Zr", "4g", 0, 0.2428, 0], ["Zr", "4h", 0, 0.2594, 0.5], ["Zr", "4i", 0.2472, 0, 0.0016], ["Zr", "4i", 0.2476, 0, 0.4841], ["C", "2a", 0, 0, 0], ["C", "2d", 0, 0.5, 0.5], ["C", "4e", 0.25, 0.25, 0], ["O", "2c", 0, 0, 0.5], ["O", "4f", 0.25, 0.25, 0.5]], "relaxed_in": "r²SCAN", "starting_structure": "a calculated one from the Alexandria database"}, "values": {"mean_charges_e": {"Zr": 1.68, "C": -2.23, "O": -1.52}, "charges_of_unlike_sites_e": {"Zr1": 1.61, "Zr2": 1.92, "Zr3": 1.69, "Zr4": 1.51, "C1": -2.13, "C2": -2.29, "C3": -2.24}, "mean_basin_volumes_Å3": {"Zr": 13.6, "C": 14.5, "O": 11.5}}, "ground_state": {"method": "r²SCAN", "program": "our DFT code", "energy_above_hull_meV_per_atom": 50, "magnetic_order": "none"}, "run_times": {"this_property": ["Our DFT code, r²SCAN single point with Bader charges (15 atoms, 432 k-points): 17 s on 16 vCPUs (Intel Xeon)."]}}